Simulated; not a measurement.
{"fragment": "CH3CHCHC", "formula": "C4H5", "face": "Pt(111)", "about": "Part of a network of reactions for the thermal atomic layer deposition of Pt on itself. The slab was cut from the crystal at rev-vdW-DF2's lattice (a = 3.954 Å), and is 6.8 Å thick, with its lowest 50% of atoms held. In rev-vdW-DF2's tests of this slab with Cl, CO and an adatom, a finer k-mesh than the energies' moved an energy of adsorption by up to 0.02 eV (1.5%), a wider cell (where the site was the same) by 0.03 eV (1.7%), and more held layers by 0.04 eV (2.7%), where the percentages are of those energies' mean size.", "method": "Plane-wave PAW DFT. rev-vdW-DF2 made the structures and vibrations, from starts that learned potentials proposed, and r²SCAN+rVV10, optB88-vdW and RPBE are single points on those structures. optB88-vdW is close kin to rev-vdW-DF2, so their agreement shows little, and RPBE has no dispersion, so it binds large fragments too weakly. A star marks what is adsorbed. Each fragment is alone in its cell on a clean face, where a film that grows is crowded and rough. Energies are electronic, with no zero-point energy unless they say so. The slab is Pt76, with its lowest 38 atoms held, in a cell of 1.29 nm² by 25 Å, with a dipole correction. Its k-mesh is 2×2 shifted for structures and 3×3 shifted for energies, which are extrapolated from a Gaussian smearing of 0.2 eV. Each energy had a search for lower electronic states. rev-vdW-DF2's also tested for a magnet, and the other methods have spin only where it found one. Free molecules and solids were relaxed in rev-vdW-DF2 too, in cells and meshes of their own, and each method has one cutoff for them and the slab. Atoms count as bonded within 1.22 times the sum of their covalent radii plus 0.1 Å, and hollows of different stacking aren't told apart. Wavenumbers are with the slab held still, so by the reduced mass the stretch of a bond to one of its atoms is too low, by up to about half where that atom is much the lighter.", "search": "The learned potential PET-MAD relaxed 112 starts, which were made by docking it at random sites. It then tried 64 changes to the lowest. Another learned potential relaxed 144 more starts. DFT relaxed 5 of the proposed structures.", "known_errors": ["Against 9 binding energies of H, O and small molecules on Ru, Rh and Ir, derived from measurements, the mean absolute error was 0.33 eV (29% of the mean size) in rev-vdW-DF2, 0.49 (43%) in r²SCAN+rVV10, 0.33 (29%) in optB88-vdW and 0.29 (25%) in RPBE. In rev-vdW-DF2, all of them were too strong. RPBE's error is mostly that of NH₃ and two alkanes, which it binds too weakly or not at all. In rev-vdW-DF2, 7 differences between them of over 0.2 eV (0.61 on average) were 25% off, and 100% had the right sign. So rev-vdW-DF2 missed our pass mark (0.2 eV and 25%, with differences under 50% off and 85% right in sign). Trends between faces are barely tested. No measured case had a halogen, a precursor or a large ligand, or was on Mo or a compound.", "A random 75 early fragments were searched again, about three times as hard and from another seed. In rev-vdW-DF2 that found a state over 0.1 eV lower (3% of a mean formation energy) in 6 of them, by at most 0.8 eV. The larger ones among them had had about 50 to 65 starts on PET-MAD, where later ones have 112."], "first_starts_that_became_something_else_on_PET-MAD": {"cyclo[CCH(CH3)CH]*": 1}, "formation_energy_eV": {"reaction": "4 CH4(g) → CH3CHCHC* + 5.5 H2(g)", "rev-vdW-DF2": 3.01, "r²SCAN+rVV10": 3.14, "optB88-vdW": 3.1, "RPBE": 4.53, "range": "1.52 eV, 44% of their mean size (0.13 eV without RPBE)", "signs": "agree"}, "in_rev-vdW-DF2": {"bonded": "C to 3 Pt; C to 1 Pt (×2)", "bonds_to_the_slab_Å": {"C1–Pt(s)": [1.97, 1.99, 2.12], "C2–Pt(s)": [2.17], "C4–Pt(s)": [2.15]}, "own_bonds_Å": {"C1–C2": 1.43, "C2–H3": 1.1, "C2–C4": 1.5, "C4–H5": 1.1, "C4–C6": 1.51, "C6–H7": 1.1, "C6–H8": 1.11, "C6–H9": 1.1}, "bader_charge_e": -0.1, "bader_charges_e": {"C1": -0.24, "C2": -0.04, "H3": 0.08, "C4": -0.02, "H5": 0.05, "C6": 0.03, "H7": 0.01, "H8": 0.01, "H9": 0.02}, "work_function_eV": {"clean": 5.95, "with_it": 5.31}, "d_band_centre_of_the_bonded_atoms_when_clean_eV": -2.18, "largest_move_of_a_slab_atom_Å": 0.22, "wavenumbers_cm-1": "90 171 228 258 300 386 423 484 521 635 793 884 893 997 1067 1073 1147 1252 1311 1348 1413 1426 2902 2945 2963 3012 3023", "poses_and_their_eV_above_it_on_the_structures_mesh": [["C to 3 Pt; C to 1 Pt (×2)", 0.0], ["C to 3 Pt; C to 1 Pt (×2)", 0.09], ["C to 3 Pt", 0.15], ["C to 3 Pt; C to 1 Pt (×2)", 0.2], ["C to 3 Pt", 0.28]], "structure_Å": "C1 0.00 0.00 1.13; C2 -0.32 1.08 2.01; H3 -1.13 0.99 2.74; C4 0.67 2.19 2.19; H5 1.66 1.80 2.48; C6 0.21 3.32 3.08; H7 -0.76 3.73 2.75; H8 0.08 2.94 4.11; H9 0.94 4.14 3.11; Pt(s) -0.76 -1.59 0.21; Pt(s) -1.18 1.38 0.03; Pt(s) 1.63 0.05 0.02; Pt(s) 1.15 2.87 0.21"}, "run_times": ["a search for a fragment's poses with the learned potential PET-MAD (85 atoms): 606 s on 16 vCPUs (AMD EPYC).", "relaxations with a learned potential, and not DFT (85 atoms): 19 s on one shared H100.", "rev-vdW-DF2 relaxation of a slab, 6 runs (76 to 85 atoms): 85 to 352 s each on 16 vCPUs (AMD EPYC, Intel Xeon).", "rev-vdW-DF2 single point on a slab, with a search for lower electronic states, 3 runs (76 to 85 atoms): 26 to 506 s each on 16 vCPUs (AMD EPYC).", "r²SCAN+rVV10 single point on a slab, with a search for lower electronic states, 2 runs (76 to 85 atoms): 201 to 243 s each on 16 vCPUs (AMD EPYC).", "optB88-vdW single point on a slab, with a search for lower electronic states, 2 runs (76 to 85 atoms): 106 to 237 s each on 16 vCPUs (AMD EPYC, Intel Xeon).", "RPBE single point on a slab, with a search for lower electronic states, 2 runs (76 to 85 atoms): 71 to 88 s each on 16 vCPUs (AMD EPYC, Intel Xeon).", "rev-vdW-DF2 force constants of an adsorbate by finite differences in the DFT code, 2 runs (85 atoms): 654 to 772 s each on 16 vCPUs (AMD EPYC)."]}